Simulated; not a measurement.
{"formula": "NiSeO2", "space_group": "P1", "property": "refractive index and optical absorption", "method": {"name": "r²SCAN+U by independent particles, moved to HSE06's gap, without excitons, local fields, phonons or spin–orbit coupling", "program": "dft", "known_error": "We have no test on magnets, and in our tests on 54 other crystals with direct gaps over 1.2 eV, it missed the refractive index measured below the gap by 3% on average."}, "notes": ["In a magnet one shift for all transitions is crude, and those within an ion's own shell, which colour many such crystals, are missing.", "The onsets share the error of HSE06's gap. In our tests on 44 magnetic insulators of 3d metals, HSE06 missed the measured gap, mostly an edge of absorption, by 0.7 eV on average, and was usually too wide.", "The remaining notes are on the crystal's structure and ground state.", "In our tests on oxides of divalent Mn or Ni, the gap in r²SCAN with a U was mostly too narrow, by up to 1.8 eV.", "r²SCAN+U can choose the wrong magnetic order, or give one to a crystal that really has none."], "caution": "The crystal's structure or ground state is in some doubt; see the notes after the results.", "values": {"refractive_index_at_long_wavelengths": 2.19, "electronic_permittivity": 4.78, "refractive_index_at_589_nm": 2.36, "refractive_index_at_589_nm_by_polarisation": {"at 42° from c": 2.23, "at 12° from a": 2.36, "at 37° from b": 2.47}, "birefringence_at_long_wavelengths": 0.181, "birefringence_at_589_nm": 0.24, "abbe_number": null, "onset_of_direct_absorption_at_1_per_μm_eV": 2.54, "onset_above_band_gap_eV": 0.24, "onset_of_direct_absorption_at_10_per_μm_eV": 2.75, "direct_absorption_at_589_nm_per_μm": 0, "efficiency_of_an_ideal_solar_cell_0.5_μm_thick_by_direct_absorption_percent": 10.4}, "structure": {"cell": {"a": 3.551, "b": 5.458, "c": 7.013, "alpha": 82.56, "beta": 62.29, "gamma": 94.15}, "sites": [["Ni", "1a", 0, 0, 0], ["Ni", "1a", 0.5244, 0.3793, 0.4029], ["Se", "1a", 0.2404, 0.8917, 0.2679], ["Se", "1a", 0.8688, 0.4967, 0.859], ["O", "1a", 0.1924, 0.2857, 0.7199], ["O", "1a", 0.2106, 0.7567, 0.8008], ["O", "1a", 0.0571, 0.5617, 0.3913], ["O", "1a", 0.8372, 0.3341, 0.1015]], "relaxed_in": "r²SCAN+U (U = 2.4 eV on Ni)", "starting_structure": "a calculated one from the Alexandria database"}, "ground_state": {"method": "r²SCAN+U", "program": "dft", "energy_above_hull_meV_per_atom": 266, "magnetic_order": "antiferromagnetic"}, "notes_on_the_results": {"notes": ["Every transition is moved up by 0.89 eV, which makes the least direct gap 2.54 eV, as in HSE06. The band gap in HSE06 is 2.30 eV, and without phonons nothing is absorbed between the two.", "The transition across r²SCAN+U's least direct gap is weak: its Kane energy 2|p|²/m is 0.14 eV, as a mean over polarisations. No transition at that point up to 3.0 eV higher has a mean Kane energy of 1 eV.", "Some polarisation reaches 1 per μm at 2.54 eV, and at 2.65 eV all of them do, a spread of 0.11 eV. The first polarisation lies at 31° from b and the last at 45° from c, 81° apart.", "Up to 10 eV, the mean ε₂, smoothed by 0.1 eV, has peaks of 3.5 at 3.5 eV, 3.2 at 3.9 eV, 4.5 at 7.0 eV and 4.2 at 8.5 eV.", "The mean index rises by 0.3947 from 656 to 486 nm, for an Abbe number of 3.4, which doesn't count, since the crystal absorbs at or near those wavelengths.", "Sunlight (AM1.5G) offers 8.9 mA/cm² above the band gap of 2.30 eV, of which a film 500 nm thick on a mirror, with no reflection at its front, absorbs 5.7 by direct transitions. With only the radiative loss of a perfect absorber with that gap, a film's efficiency would be 10.4%.", "The remaining notes are on the crystal's structure and ground state.", "The crystal's relaxation moved far from the starting structure.", "Started from a learned potential's guess instead, DFT relaxes the crystal into another form, with space group P1 and 15.11 Å³ per atom, which is 7 meV per atom lower, and which the energy above the hull doesn't count."]}, "run_times": {"this_property": ["HSE06 single point with band energies (16 atoms, 36 k-points, bands at 9 k-points, spin-polarised): 79 s on 16 vCPUs (AMD EPYC).", "r²SCAN+U single point with independent-particle optics (16 atoms, 180 k-points, 45-point k-mesh for the optics, 162 bands, k·p interpolation between the k-points, spin-polarised): 83 s on 16 vCPUs (AMD EPYC).", "r²SCAN+U single point with independent-particle optics (16 atoms, 180 k-points, 1 k-point for the optics, 44 empty bands, spin-polarised): 1.9 min on 16 vCPUs (AMD EPYC).", "Together these used 74 vCPU-minutes."]}}